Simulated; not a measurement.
{"property": "formation energy and charge levels of a defect in a 2D semiconductor or insulator", "host": "monolayer WS₂ (2H)", "formula": "WS2", "defect": "an interstitial of Ru inside the layer", "symbol": "Ru_i", "series": ["Interstitials in monolayer WS₂, with what is put in changing", "Monolayers with Ru as an interstitial, with the host changing"], "method": "Plane-wave PAW DFT in our DFT code, on a free-standing monolayer that repeats only in its plane, with no symmetry and no vibrations. r²SCAN+rVV10 made 93 rough relaxations in a cell of 48 sites at one k-point, from different sites, remade bonds, random moves and net spins, and from the lowest neutral shapes among 120 relaxations in the learned potential PET-MAD and in another. r²SCAN+rVV10 relaxed the lowest few at each charge in the main cell of 108 sites at Γ, and HSE06, which has no dispersion here, relaxed the lowest few of those, and each charge's shape at the next. r²SCAN+rVV10 also tried HSE06's lowest. rev-vdW-DF2 relaxed only r²SCAN+rVV10's lowest, or failing that HSE06's. Each of these three functionals has its own lattice, which is held. Forces were brought under 0.025 eV/Å. The charges from −2 to +2 were tried. The screened hybrid is a single point on HSE06's structure. It is r²SCAN with a share of exact exchange that follows the sheet's calculated screening, from 7% at short range to 100% at long range. Spin–orbit coupling is only in the values that name it, which are single points with any moment along the normal. Each listed charge's lowest state in the main cell was tested by our DFT code's search for lower electronic states. A charged cell is corrected to a lone defect by our own form of the dielectric-slab correction (after Komsa and others, Phys. Rev. X 4, 031044), with r²SCAN+rVV10's static polarisabilities and the far atoms' potentials.", "lab_check_and_known_error": "This kind missed its lab check for levels, sites and ionisation energies, and passed it for the type of doping. The levels were measured by tunnelling in Mo and W dichalcogenides on substrates, while these sheets are free, and are themselves uncertain by 0.1 to 0.35 eV. With spin–orbit shifts added, HSE06's one-electron levels missed 21 measured depths by 0.30 eV on average (14% of the gap, against a mark of 10%), mostly by being shallower, and ordered 87% of clearly different pairs rightly. Its charge transition levels missed 12 by 0.29 eV (15%), the screened hybrid's by 0.27 (14%), and both ordered only 55% rightly. HSE06 had the measured type of doping in 24 of 26 cases, and the site, shape or spin in 10 of 14, some of them measured on thicker crystals, and two hosts' ionisation energies missed by 3% on average. Before doubtful measurements were set aside those were 25 of 29, 10 of 15 and, for three hosts, 6%. No formation energy was checked against a measurement. In r²SCAN+rVV10, and mostly in Mo and W dichalcogenides, a cell about twice as large moved formation energies and levels by 0.02 eV on average (under 1% of the mean energy or gap), though a shallow carrier's can move by 0.2. In that functional VASP repeated 49 formation energies to 0.02 eV on average (0.7% of their mean size), and 99 levels to under 0.01 eV (0.3% of the gap). In 59 cases from across this kind, a search with three times the starts found an HSE06 state that was over 0.1 eV lower (4% of a typical gap) at 10 of 195 charges, by up to 0.85 eV, though at none in a Mo or W dichalcogenide.", "definitions": "A defect counts as named while its guests stay near their sites and no other atom leaves its own by most of a bond. Other defects of the same atoms, such as swaps, weren't searched in full. Charge transition levels are thermodynamic, between the lowest shapes and spins found at each charge, and include the weakly screened energy of charging a sheet in vacuum. Of the band gaps, only the screened hybrid's and G₀W₀'s have that energy too, so a level just beyond another method's edge (a negative depth) can be inside a free sheet's gap. The screened hybrid's depths can be a few tenths of an eV too large, as its gap is mostly wider than G₀W₀'s and lacks spin–orbit coupling. A substrate or a dielectric would narrow the gap, and make donors and acceptors shallower. A carrier spreads over the cell if its mean weight on the outer half of the atoms is over 60% of that on all. A charge that is only such a carrier isn't counted, and a method that doesn't hold a charge has no value for its levels. A defect that is positive at mid-gap acts as a donor, and one that is negative as an acceptor, while a neutral one may still be a deep trap. There two charges are given where a level lies within 0.1 eV, and a neutral defect's spread carrier counts as given up. The screening length is 2π times the in-plane polarisability. One-electron levels are Kohn–Sham eigenvalues above that method's valence band, aligned by the far atoms with no charge correction. They're among the ten bands on either side of the last filled one, less those that spread over the cell. Without spin or spin–orbit coupling each holds two electrons. HSE06's solid reservoirs have r²SCAN+rVV10's cells, which are scaled to its own minimum unless they hold layers, chains or molecules. In a limit that is rich in one of the host's elements, the monolayer sets the other's, and no further compound is considered. A method in which the monolayer is unstable against its elements has no such limits. Heights count from the bent sheet, and nearest atoms are in Å from the defect's middle, with z along the normal. Moments are Hirshfeld's. A small v is a vacancy.", "notes": ["HSE06 suits metals poorly, so its formation energies that rest on metallic Ru are less sure, though the levels don't rest on that. In HSE06, r²SCAN+rVV10 and rev-vdW-DF2 that metal has a cohesion of about 5.3, 6.7 and 7.2 eV an atom.", "In HSE06 and r²SCAN+rVV10 neutral Ru_i is metastable, since the same atoms are lower as another defect, which is described at the end. No barrier between them was calculated, and no other neutral value is of that form.", "In HSE06 the level to the charge +2 lies well inside the valence band, and isn't listed.", "In HSE06 the level to the charge -2 lies well inside the conduction band, and isn't listed.", "This interstitial is highly metastable, and pushes one of the host's atoms off its site at only some charges. Each form is the lowest that stayed inside the sheet, so its levels and its stable and mid-gap charges may join different centres, and depend on which forms count.", "In the screened hybrid the charge -1 is stable over less than 0.15 eV, which is within the method's error."], "host_values": {"lattice_constants_Å": {"HSE06": [3.159], "r²SCAN+rVV10": [3.17], "rev-vdW-DF2": [3.173]}, "bonds_in_HSE06_Å": {"W–S": [2.4]}, "band_gap_eV": {"HSE06": 2.36, "screened hybrid": 2.93, "r²SCAN+rVV10": 1.97, "rev-vdW-DF2": 1.86, "r²SCAN+rVV10 with spin–orbit coupling": 1.71, "G₀W₀ from r²SCAN, on HSE06's structure": 2.7}, "valence_band_from_the_vacuum_eV": {"HSE06": -6.11, "screened hybrid": -6.43, "r²SCAN+rVV10": -5.95, "rev-vdW-DF2": -5.93, "r²SCAN+rVV10 with spin–orbit coupling": -5.72}, "static_screening_length_in_r²SCAN+rVV10_Å": 37.7, "formation_energy_eV_per_formula_unit": {"HSE06": -2.74, "r²SCAN+rVV10": -2.55, "rev-vdW-DF2": -2.49}}, "formation_energy_when_neutral_eV": {"caution": "Some of these results are doubtful; see the notes after them.", "from hcp Ru": {"HSE06": 5.62, "r²SCAN+rVV10": 5.78, "rev-vdW-DF2": 5.72}, "notes_on_the_results": {"caution": ["At the charge 0 the same atoms were 2.0 eV lower as another defect, in HSE06, which isn't counted."]}}, "energy_released_as_the_free_neutral_atom_joins_the_sheet_eV": {"HSE06": -0.34, "r²SCAN+rVV10": 0.89, "rev-vdW-DF2": 1.44}, "agreement_of_the_methods": "HSE06, r²SCAN+rVV10 and rev-vdW-DF2 agree on the sign of the formation energy from the elements, and span 0.16 eV, or 3% of the largest. HSE06, screened hybrid, r²SCAN+rVV10 and rev-vdW-DF2 agree on its charge at mid-gap. From the vacuum, the 4 functionals' (+1/0) levels span 0.06 eV, or 3% of HSE06's gap. From the vacuum, the 4 functionals' (0/-1) levels span 0.28 eV, or 12% of HSE06's gap.", "states": [{"charge": 1, "method": "HSE06", "net_spin_μB": 1, "structure": "One W lies 1.12 Å along the normal from a site of W, with 1 Ru at 2.22 Å, 3 S at 2.26 Å and 6 W at 3.39 (×4) and 3.43 (×2) Å. From it, that site's other neighbours are 3 S at 3.52 and 3.55 (×2) Å. One Ru lies 1.10 Å along the normal and 0.06 Å sideways from a site of W, with 3 S at 2.20 (×2) and 2.23 Å and 7 W at 2.22, 3.33 (×2), 3.39 (×2) and 3.44 (×2) Å.", "largest_moments_μB": ["W 0.53", "Ru 0.12", "W 0.05"], "Bader_charges_e": ["W +1.44", "Ru +0.25"], "charge_correction_eV": 0.81, "nearest_atoms": ["W -0.02 -0.01 -1.14", "Ru 0.02 0.01 1.08", "S 1.81 -1.11 1.70", "S -0.06 2.12 1.70", "S -1.84 -1.06 1.68", "S -1.89 -1.09 -1.75", "S -0.01 2.14 -1.85", "S 1.85 -1.08 -1.85", "W -1.63 2.76 -0.04", "W 1.57 -2.79 -0.03", "W 3.17 -0.04 -0.01", "W 1.54 2.77 -0.01", "W -3.25 -0.02 -0.01", "W -1.64 -2.80 -0.01", "S 3.12 1.80 1.54", "S 3.14 1.82 -1.53", "S -0.05 -3.69 -1.57", "S -3.23 1.81 -1.57", "S -0.03 -3.68 1.52"], "next_states_found": [{"higher_by_eV": {"HSE06": 0.16}, "net_spin_μB": 3, "structure": "One W lies 1.14 Å along the normal from a site of W, with 1 Ru at 2.25 Å, 3 S at 2.27 Å and 6 W at 3.43 Å. From it, that site's other neighbours are 3 S at 3.54 Å. One Ru lies 1.11 Å along the normal from a site of W, with 3 S at 2.21 Å and 7 W at 2.25 and 3.41 (×6) Å."}]}, {"charge": 0, "method": "HSE06", "net_spin_μB": 2, "structure": "One Ru lies 1.39 Å from the sheet's middle plane, in line with a site of W along the normal, with 3 S at 2.21 Å and 7 W at 2.24 and 3.47 (×6) Å. Of the host's atoms, these have drawn apart: S–W from 2.40 to 3.43 Å (×3).", "largest_moments_μB": ["W 0.94", "Ru 0.37", "S 0.06", "S 0.06", "S 0.06"], "Bader_charges_e": ["Ru +0.26"], "nearest_atoms": ["Ru 0.00 0.00 1.33", "S 0.00 2.17 1.75", "S 1.88 -1.08 1.75", "S -1.88 -1.08 1.75", "W 0.00 0.00 -0.91", "W 1.62 -2.77 0.01", "W -1.62 -2.77 0.01", "W 3.21 -0.02 0.01", "W 1.59 2.79 0.01", "W -3.21 -0.02 0.01", "W -1.59 2.79 0.01", "S 3.16 1.83 1.55", "S -3.16 1.83 1.55", "S 0.00 -3.65 1.55"], "next_states_found": [{"higher_by_eV": {"HSE06": 0.13}, "net_spin_μB": 0, "structure": "One Ru lies 1.49 Å from the sheet's middle plane, in line with a site of W along the normal, with 3 S at 2.21 Å and 7 W at 2.22, 3.50 (×4) and 3.52 (×2) Å. Of the host's atoms, these have drawn apart: S–W from 2.40 to 3.36 Å (×2) and S–W from 2.40 to 3.37 Å."}, {"higher_by_eV": {"HSE06": 0.58}, "net_spin_μB": 0, "structure": "One W lies 1.25 Å along the normal and 1.02 Å sideways from a site of W, with 1 Ru at 2.22 Å, 6 S at 2.29 (×2), 2.63, 2.86 and 3.14 (×2) Å and 4 W at 2.73 (×2) and 3.57 (×2) Å. From it, that site's other neighbours are 1 S at 4.54 Å. One Ru lies 0.41 Å along the normal and 0.37 Å sideways from a site of W, with 5 W at 2.22, 2.90 (×2) and 3.26 (×2) Å and 4 S at 2.31, 2.33 (×2) and 2.35 Å. The sheet bends by 0.2 Å across the cell."}]}, {"charge": -1, "method": "HSE06", "net_spin_μB": 1, "structure": "One W lies 1.09 Å along the normal and 1.03 Å sideways from a site of W, with 1 Ru at 2.22 Å, 6 S at 2.29 (×2), 2.64, 2.88 and 3.02 (×2) Å and 4 W at 2.72 (×2) and 3.55 (×2) Å. From it, that site's other neighbours are 1 S at 4.55 Å. One Ru lies 0.50 Å along the normal and 0.43 Å sideways from a site of W, with 5 W at 2.22, 2.86 (×2) and 3.29 (×2) Å and 4 S at 2.33 (×3) and 2.34 Å. The sheet bends by 0.2 Å across the cell.", "largest_moments_μB": ["W 0.55", "Ru 0.14"], "Bader_charges_e": ["W +1.19", "Ru +0.11"], "charge_correction_eV": 0.79, "nearest_atoms": ["W 0.00 -0.73 1.24", "Ru 0.00 0.73 -0.44", "S 2.13 -0.83 2.07", "S -2.13 -0.83 2.07", "S 1.61 -0.71 -1.32", "S -1.61 -0.71 -1.32", "S 0.00 2.14 1.40", "S 0.00 2.54 -1.93", "S 0.00 -3.30 1.81", "W 1.81 -2.53 0.31", "W -1.81 -2.53 0.31", "W -1.56 3.11 -0.13", "W 1.56 3.11 -0.13", "W 3.21 0.27 0.10", "W -3.21 0.27 0.10", "S 0.00 -3.26 -1.21", "S 3.17 2.05 -1.56", "S -3.17 2.06 -1.56"]}], "lowest_neutral_shapes_of_the_search": [{"method": "r²SCAN+rVV10, roughly, in the small cell", "above_the_lowest_eV": 0.0, "net_spin_μB": 2, "structure": "One Ru lies 1.35 Å from the sheet's middle plane, in line with a site of W along the normal, with 3 S at 2.21 Å and 7 W at 2.24 and 3.45 (×6) Å. Of the host's atoms, these have drawn apart: S–W from 2.41 to 3.47 Å (×3)."}, {"method": "r²SCAN+rVV10, roughly, in the small cell", "above_the_lowest_eV": 0.6, "net_spin_μB": 0, "structure": "One W lies 1.25 Å along the normal and 1.02 Å sideways from a site of W, with 1 Ru at 2.22 Å, 6 S at 2.28 (×2), 2.64, 2.81 and 3.17 (×2) Å and 4 W at 2.72, 2.74 and 3.58 (×2) Å. From it, that site's other neighbours are 1 S at 4.55 Å. One Ru lies 0.44 Å along the normal and 0.37 Å sideways from a site of W, with 7 W at 2.22, 2.89 (×2), 3.25, 3.27 and 3.70 (×2) Å and 4 S at 2.33 (×3) and 2.35 Å. The sheet bends by 0.1 Å across the cell."}, {"method": "r²SCAN+rVV10, roughly, in the small cell", "above_the_lowest_eV": 1.93, "net_spin_μB": 0, "structure": "One W lies in the sheet's middle plane, in a hollow, with 1 Ru at 2.23 Å, 6 S at 2.35 (×2), 2.53 (×2) and 2.62 (×2) Å and 4 W at 2.44, 2.50, 3.42 and 3.71 Å. One Ru lies 1.07 Å sideways from a site of W, with 5 W at 2.23, 2.53, 2.57, 3.24 and 3.65 Å and 4 S at 2.26 (×2) and 2.46 (×2) Å. From it, that site's other neighbours are 2 S at 3.52 Å."}], "the_same_neutral_atoms_as_another_defect": {"lower_by_eV": {"HSE06": 2.02, "r²SCAN+rVV10": 1.65}, "method": "HSE06", "net_spin_μB": 2, "structure": "One Ru lies 1.23 Å beyond the sheet's outer plane of atoms, in line with a site of W along the normal, with 3 S at 2.27 Å and 1 W at 2.73 Å."}, "run_times": ["r²SCAN+rVV10 single point in our DFT code (48 atoms): 13 s on 4 vCPUs (AMD EPYC).", "r²SCAN+rVV10 rough relaxations of the search, up to eight in turn, in our DFT code, 20 runs (49 atoms): 57 to 1,139 s each on 4 vCPUs (AMD EPYC 9755, AMD EPYC 9845).", "relaxations with a learned potential, and not DFT (49 atoms): 11 s on one shared H100.", "relaxations with the learned potential PET-MAD, and not DFT (49 atoms): 136 s on 16 vCPUs (AMD EPYC).", "r²SCAN+rVV10 single point in our DFT code, 7 runs (108 to 109 atoms): 21 to 104 s each on 16 vCPUs (AMD EPYC, AMD EPYC 9755, Intel Xeon 6975P-C).", "r²SCAN+rVV10 relaxation in our DFT code, 11 runs (109 atoms): 108 to 197 s each on 16 vCPUs (AMD EPYC 9755, Intel Xeon 6975P-C).", "HSE06 single point in our DFT code (108 atoms): 15 s on one H200.", "HSE06 relaxation in our DFT code, 15 runs (109 atoms): 14 to 28 s each on one H100.", "r²SCAN+rVV10 search for a lower electronic state in our DFT code, 6 runs (109 atoms): 224 to 506 s each on 16 vCPUs (AMD EPYC 9755, Intel Xeon 6975P-C).", "HSE06 search for a lower electronic state in our DFT code, 6 runs (109 atoms): 29 to 45 s each on one H100.", "screened hybrid single point in our DFT code (108 atoms): 20 s on one H200.", "screened hybrid single point with a search for a lower electronic state in our DFT code, 5 runs (109 atoms): 34 to 94 s each on one H100.", "rev-vdW-DF2 single point in our DFT code (108 atoms): 19 s on 16 vCPUs (AMD EPYC).", "rev-vdW-DF2 relaxation with a search for a lower electronic state in our DFT code, 5 runs (109 atoms): 77 to 364 s each on 16 vCPUs (AMD EPYC 9755, Intel Xeon 6975P-C, Intel Xeon Platinum 8488C).", "r²SCAN+rVV10 spin–orbit single point in our DFT code (108 atoms): 9 s on one H200.", "r²SCAN+rVV10 spin–orbit single point with a search for a lower electronic state in our DFT code, 5 runs (109 atoms): 20 to 52 s each on one H100."]}